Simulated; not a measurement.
{"formula": "Ta4FeAs", "space_group": "P4/mcc", "property": "electric field gradients and quadrupole couplings", "method": {"name": "r²SCAN", "program": "dft", "known_error": "In our tests on 74 crystals, none a known magnet or with a U, 83 quadrupole couplings lay typically 10% from the measured ones, but small ones can be far off, and in four salts with nearly degenerate d orbitals Fe's Mössbauer splittings were mostly 1.6 to 3 times too large."}, "notes": ["The gradients are for atoms at rest. Vzz is the tensor's principal value of largest size. A coupling is the size of eQVzz/h, for the isotope's tabulated quadrupole moment Q (Stone, IAEA, INDC(NDS)-0833, 2021).", "Spin–orbit coupling is left out, which can move the gradients at and beside Ta. In our tests it moved some heavy elements' by next to nothing, and Bi's in Bi₂Se₃ by over half.", "The gradients are those of the magnetic state, whose order, uneven filling of the orbitals or slight distortion can give a site a gradient or an asymmetry that the structure's symmetry forbids. Where it makes a site's atoms differ, the largest is given. An NQR line leaves out the hyperfine field of that order, which would split it.", "The remaining notes are on the crystal's structure and ground state.", "r²SCAN puts the magnetic metals Cr, Fe and Co too low in energy beside many of their compounds, so one that has been made can seem unstable, most of all where that element is among its competing phases."], "caution": "Some of these results are doubtful; see the notes after them.", "values": {"sites": {"Ta": {"Vzz_1e21_V_per_m2": -16.3, "asymmetry": 0.99, "isotope": "181Ta", "quadrupole_coupling_size_MHz": 1249, "highest_NQR_line_MHz": 239}, "Fe": {"Vzz_1e21_V_per_m2": 1.92, "asymmetry": 0.0}, "As": {"Vzz_1e21_V_per_m2": 15.1, "asymmetry": 0.0, "Vzz_axis": "along c (towards a neighbouring As)", "isotope": "75As", "quadrupole_coupling_size_MHz": 113, "highest_NQR_line_MHz": 56.7}}}, "structure": {"cell": {"a": 6.152, "c": 5.155}, "sites": [["Ta", "8m", 0.1471, 0.3254, 0], ["Fe", "2a", 0, 0, 0.25], ["As", "2c", 0.5, 0.5, 0.25]], "relaxed_in": "r²SCAN", "starting_structure": "a calculated one, made by putting other elements into a structure from the Materials Project or the Crystallography Open Database and relaxing it with the learned potential PET-OMat"}, "ground_state": {"method": "r²SCAN", "program": "dft", "energy_above_hull_meV_per_atom": 79, "magnetic_order": "ferromagnetic", "kind_of_order_is_decided_in_this_method": false}, "notes_on_the_results": {"notes": ["By Löwdin's projections, As's p orbital along the axis of Vzz holds 1.04 electrons, and the two across it 1.31 each on average. These counts move charge from anions to cations, so they compare only between sites with like neighbours, and to about 0.03 electron. In our tests such counts followed large changes of a gradient, but not always those of about 10%.", "At Ta and Fe, a coarser mesh of k-points may change the gradient by up to a quarter, or by 0.04 × 10²¹ V/m² where it is small.", "Where the asymmetry is near 1, Vzz's sign and axis say little.", "The remaining notes are on the crystal's structure and ground state.", "The magnetic order is undecided, since the lowest states are too close to rank with confidence. DFT often gives a metal weak moments that the real one lacks, so this one's may not be real.", "The moments vanish in a run with spin–orbit coupling, so the magnetic order that is given may exist only without it."]}, "run_times": {"this_property": ["r²SCAN single point with electric field gradients, 2 runs (12 atoms, spin-polarised): 44 s (432 k-points) and 79 s (1,008 k-points) on 16 vCPUs (AMD EPYC).", "r²SCAN single point (12 atoms, 432 k-points, spin-polarised): 60 s on 16 vCPUs (AMD EPYC).", "Together these used 49 vCPU-minutes."]}}